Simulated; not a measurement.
{"formula": "MgGa2Al3", "space_group": "C2/m", "property": "orbital make-up of the electronic states", "method": {"name": "r²SCAN, with Löwdin's projections of the states", "program": "our DFT code", "known_error": "In our tests on 61 crystals, our DFT code and VASP agreed within 0.05 eV on a centre and 1 point on a share nine times in ten, but another choice of orbitals often changes a share by 10 to 60% of itself, and typically moves a centre by 0.1 eV, or by 0.3 for an early metal's d and 0.7 for a metal's p."}, "notes": ["Our DFT code projects the states on free atoms' orbitals, made orthogonal by Löwdin's method, and our own script averages over energy, so counts and shares are approximate.", "A shell's centre is the mean energy of the middle 80% of its filled states, over all its element's atoms, and its marks are the means around their 10% and 90% points. Its count includes its share of the bonds, so a formally empty shell has one too.", "Energies are from the Fermi level, and states are counted down to −17 eV. A shell may have gaps between its marks, so its centre is a mean and needn't be a level. Weight in a distant band can pull a mark far out, and the centre too.", "Densities of states are of both spins, and are converged to about 5%, except beside narrow peaks and in dips. Those at the Fermi level are averaged over about 0.1 eV, so beside a steep edge they take in its tail.", "The rest of the states lies in shells that aren't named, such as most elements' outer s, or in no orbital, as between the atoms. Most metals' empty p shells aren't projected on, so their neighbours' counts and shares take in part of that weight."], "structure": {"cell": {"a": 17.706, "b": 2.955, "c": 9.253, "beta": 120.49}, "sites": [["Mg", "4i", 0.125, 0, 0.0198], ["Ga", "4i", 0.209, 0, 0.8242], ["Ga", "4i", 0.4641, 0, 0.8278], ["Al", "4i", 0.1057, 0, 0.4706], ["Al", "4i", 0.2902, 0, 0.6431], ["Al", "4i", 0.4429, 0, 0.3268]], "relaxed_in": "r²SCAN", "starting_structure": "a calculated one from the Alexandria database"}, "values": {"filled_shells": {"Ga 4s": {"electrons_per_atom": 1.3, "centre_eV": -5.89, "lower_mark_eV": -9.9, "upper_mark_eV": -1.2}, "Ga 4p": {"electrons_per_atom": 2.4, "centre_eV": -3.77, "lower_mark_eV": -8.2, "upper_mark_eV": -0.7}, "Al 3p": {"electrons_per_atom": 2.0, "centre_eV": -4.43, "lower_mark_eV": -9.0, "upper_mark_eV": -0.8}}, "states_at_the_fermi_level_per_eV_per_atom": 0.37, "mean_states_per_eV_per_atom_in_ranges_from_the_fermi_level": {"−1.5 to 0 eV": 0.35, "−0.3 to 0 eV": 0.37, "0 to 0.3 eV": 0.35, "0 to 1.5 eV": 0.38}, "shares_at_the_fermi_level_percent": {"Al 3p": 35, "Ga 4p": 29, "Ga 4s": 9, "the rest": 27}, "states_at_the_fermi_level_per_eV_per_atom_of_its_element": {"Ga 4s": 0.1, "Ga 4p": 0.32, "Al 3p": 0.25}}, "ground_state": {"method": "r²SCAN", "program": "our DFT code", "energy_above_hull_meV_per_atom": 98, "magnetic_order": "none"}, "notes_on_the_results": {"notes": ["Within 1.5 eV of the Fermi level the density of states, per eV and atom and averaged over about 0.1 eV, is highest (0.42) at +0.90 eV. Within 1.5 eV of the Fermi level it is lowest (0.32) at −0.65 eV."]}, "run_times": {"this_property": ["Our DFT code, r²SCAN single point with density of states (12 atoms, 13×13×13 k-mesh, 23×23×23 k-mesh for the density of states): 3.9 min on 16 vCPUs (AMD EPYC)."]}}